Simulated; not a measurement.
{"subject": "β-Ga₂O₃ with Bi on 8.33% of the Ga sites (3.2×10²¹ cm⁻³)", "series": ["Dopants on 8.33% of the Ga sites of β-Ga₂O₃ (3.2×10²¹ cm⁻³)", "Bi on Ga in β-Ga₂O₃"], "host": {"name": "β-Ga₂O₃", "space_group": "C2/m", "conventional_vectors_ang": {"a": [12.256, 0.0, 0.005], "b": [0.0, 3.04, 0.0], "c": [-1.389, 0.0, 5.641]}, "about": "Its lattice was relaxed beforehand in our DFT code, with r²SCAN.", "conduction_edge_at": "Γ", "valence_edge_at": "a point 0.70 Å⁻¹ from Γ"}, "cell": {"about": "One neutral dopant in a periodic cell with the undoped lattice, so the dopants form an ordered array, all of them substitutional, with no pairs, clusters or compensating defects. It doesn't show whether so much can be dissolved, or how much of it would be active in a real sample. In particular, one neutral dopant can't form a negative DX centre by taking another's electron.", "formula": "Ga11O18Bi", "nearest_dopants_apart_ang": 5.8, "vectors_ang": [[-1.389, 0.0, 5.641], [6.128, 4.56, 0.002], [-6.128, 4.56, -0.002]]}, "structure": {"method": "r²SCAN in VASP 6.6.1 (our patched build), on a k-mesh of 4×4×4, shifted off Γ, with our own optimiser. PBEsol first relaxed 12 starts with no symmetry in a cell of 60 atoms: the dopant on each of the 2 distinct sites, and on the best one or two, with its neighbours moved out or in, with a bond broken in either of two ways, and shaken. r²SCAN then relaxed the lowest few there, each with the symmetry that it nearly had, and the best once more with no symmetry and a bond stretched. That search was repeated in a cell of 30 atoms, where free electrons cost more, and its best form, if new, was tried too. The lowest, and up to five others that might be lower at this concentration, were then relaxed in this cell. A form with less symmetry is taken only if it's lower by about 0.03 eV. In r²SCAN, a dopant whose valence differs from the replaced atom's began with a moment, and unless one is given lost it, or was lower without it. A hybrid's own relaxation, which wasn't run, might trap a carrier that this leaves free.", "known_error": "The search can miss a lower form for a dopant with two or more spare electrons. ", "site": "Ga 4i, beside 6 O", "point_group": "m", "keeps_the_site's_symmetry": true, "dopant's_move_ang": 0.29, "bonds_ang": ["O 2.216", "O 2.251", "O 2.251", "O 2.303", "O 2.336", "O 2.336"], "the_replaced_atom's_bonds_ang": ["O 1.938", "O 1.945", "O 1.945", "O 2.012", "O 2.073", "O 2.073"], "atoms_near_the_dopant_ang": ["Bi 0.000 0.000 0.000", "O 2.216 0.000 -0.063", "O -0.668 1.884 1.036", "O -0.668 -1.884 1.036", "O -2.058 0.000 -1.034", "O 0.104 1.623 -1.677", "O 0.104 -1.622 -1.677", "O 0.955 0.000 2.733"]}, "lattice_strain": {"method": "r²SCAN in VASP 6.6.1 (our patched build): the doped cell's stress, less the undoped cell's and corrected for the plane waves' cutoff and the forces left on its atoms, over the host's stiffness. This is the strain that would free the cell, to first order, averaged over the dopant's orientations. It includes the free carriers' own effect. The bands below are at the undoped lattice, and the gap's further change is the undoped host's under this strain, in r²SCAN.", "known_error": "Against measured lattices, for 17 dopants in Si, Ge, diamond, GaAs, GaSb and two oxides, the median error in the strain over the dopants' density was 0.25 Å³, or 9%, with every sign right, which passed our check. In those oxides, Nb's in SrTiO₃ was 1% too large, and Sn's in In₂O₃ 37% too small. It has no layered host.", "mean_linear_strain_percent": 1.644, "by_axis_percent": {"along a": 1.166, "along b": 2.481, "normal to a and b": 1.286}, "linear_strain_over_the_dopants'_density_ang3": 5.18, "gap's_further_change_eV": -0.395}, "bands": {"method": "Each method is a self-consistent run in VASP 6.6.1 (our patched build) on the structure above, with a Gaussian smearing of 0.08 eV and no spin–orbit coupling. Our own script unfolds its orbitals by projecting them on the host's Bloch states. A doped cell's band edge is where most of the weight of the host's edge state has gone, so the dopant's own states may lie in the gap beyond it. Where the dopant splits degenerate states, an edge or valley is the mean of those that fold onto one k-point of the cell. Changes are from the same cell with no dopant, and an edge's own shift is against the mean potential at the cores of the host's atoms beyond the dopant's neighbours. A share on an atom is that of the weight within all the atoms' spheres. Carriers count as free where over half of their orbital (or 35%, if that gives a whole number of them) lies on the host's few states nearest the edge, or nearly all on its nearest dozen, and the edge itself holds some. Two filled orbitals that share one such state evenly count as one. The plane waves reach 430 eV, with the PAW files Bi_d_GW, Ga_d_GW and O_GW. Levels are from the doped cell's valence edge, and their ranges are over the k-points that were run. The dopant's own are the states with over a quarter of their weight on it, within the energies that were looked at. For these levels, an edge that isn't well defined is taken as the undoped cell's, aligned by the potential at the cores, or, in a cell with no free carriers or partly filled band, as its lowest empty level, if that is higher.", "known_error": "Which of a dopant's carriers are bound, and its own levels, weren't checked against measurements, and one dopant in a cell can't be a mixture of charge states. Mo on 6.25% of In₂O₃'s In sites has no free electrons here in HSE06, though measured Mo-doped films have 2 to 5×10²⁰ cm⁻³. In our tests on F in ZnO and Al in Si, a cutoff of 620 eV with finer grids moved the meta-GGAs' change of gap, Fermi level and mass by at most 1%. For Al in 54 atoms of Si, a finer k-mesh moved HSE06's by 3%, 1% and under 1%. The array's shape matters. For 147 dopants in two shapes of cell, scaled to one concentration, r²SCAN's change of gap differed by a median of 0.012 eV (28% of it), and for one in ten by over 0.04 eV, or more than its own size. ", "HSE06, a screened hybrid": {"k_mesh": "3×3×3, through Γ", "spin": "It was run without spin.", "outcome": "It gives no free carriers.", "undoped_gap_eV": 4.151, "conduction_edge": {"note": "It isn't well defined, since the dopant spreads its weight over levels that lie well apart.", "split_between": [{"shift_eV": -3.012, "weight_percent": 33}, {"shift_eV": 0.715, "weight_percent": 62}]}, "valence_edge": {"shift_eV": -0.036, "weight_kept_percent": 79, "on_the_dopant_percent": 0.4}, "gap_between_the_cell's_filled_and_empty_bands_at_the_k_points_run_eV": 3.166, "conduction_band_at_the_level_that_one_electron_for_each_dopant_would_reach": {"slope_over_the_undoped_band's": 0.83, "with_only_the_seven_nearest_put_down_to_the_array": 0.79, "with_the_array's_own_slowing": 0.67, "weight_kept_percent": 65, "on_the_dopant_percent": 9.7, "mostly_in_its_shell": "p", "on_the_replaced_atom_when_undoped_percent": 4.1}, "impurity_bands_in_the_gap": [{"mean_eV": 1.61, "range_eV": [1.18, 1.74], "filled_percent": 100, "on_the_dopant_percent": 30, "on_its_neighbours_percent": 59, "can_hold_electrons": 2}], "dopant's_own_levels": [{"shell": "s", "range_at_its_few_k_points_eV": [1.48, 1.73], "on_the_dopant_percent": 30}, {"shell": "p", "range_at_its_few_k_points_eV": [6.71, 8.01], "on_the_dopant_percent": 32}], "energies_looked_at_eV": [-1.1, 8.4], "notes": ["Its k-mesh is too coarse to give a wide band's mean level or filling, and may part one such band into several entries."]}, "r²SCAN, a meta-GGA": {"k_mesh": "6×6×6, shifted off Γ", "spin": "It was run without spin.", "outcome": "It gives no free carriers.", "undoped_gap_eV": 2.965, "conduction_edge": {"note": "It isn't well defined, since the dopant spreads its weight over levels that lie well apart.", "split_between": [{"shift_eV": -2.143, "weight_percent": 37}, {"shift_eV": 0.747, "weight_percent": 57}]}, "valence_edge": {"shift_eV": -0.045, "weight_kept_percent": 80, "on_the_dopant_percent": 0.4}, "gap_between_the_cell's_filled_and_empty_bands_at_the_k_points_run_eV": 2.274, "conduction_band_at_the_level_that_one_electron_for_each_dopant_would_reach": {"slope_over_the_undoped_band's": 0.87, "with_only_the_seven_nearest_put_down_to_the_array": 0.83, "with_the_array's_own_slowing": 0.71, "weight_kept_percent": 68, "on_the_dopant_percent": 7.5, "mostly_in_its_shell": "p", "on_the_replaced_atom_when_undoped_percent": 4.0}, "impurity_bands_in_the_gap": [{"mean_eV": 1.33, "range_eV": [0.87, 1.48], "filled_percent": 100, "on_the_dopant_percent": 27, "on_its_neighbours_percent": 60, "can_hold_electrons": 2}], "dopant's_own_levels": [{"shell": "s", "lies": "in the gap", "mean_eV": 1.35, "range_eV": [1.12, 1.48], "filled_percent": 100, "on_the_dopant_percent": 27}, {"shell": "p", "lies": "in the conduction band", "mean_eV": 6.44, "range_eV": [5.77, 7.39], "filled_percent": 0, "on_the_dopant_percent": 29}], "energies_looked_at_eV": [-1.1, 7.3]}, "TASK, a meta-GGA made for band gaps": {"k_mesh": "6×6×6, shifted off Γ", "spin": "It was run without spin.", "outcome": "It gives no free carriers.", "undoped_gap_eV": 4.06, "conduction_edge": {"note": "It isn't well defined, since the dopant spreads its weight over levels that lie well apart.", "split_between": [{"shift_eV": -3.059, "weight_percent": 29}, {"shift_eV": 0.622, "weight_percent": 65}]}, "valence_edge": {"shift_eV": -0.04, "weight_kept_percent": 79, "on_the_dopant_percent": 0.4}, "gap_between_the_cell's_filled_and_empty_bands_at_the_k_points_run_eV": 3.158, "conduction_band_at_the_level_that_one_electron_for_each_dopant_would_reach": {"slope_over_the_undoped_band's": 0.84, "with_only_the_seven_nearest_put_down_to_the_array": 0.79, "with_the_array's_own_slowing": 0.67, "weight_kept_percent": 66, "on_the_dopant_percent": 9.4, "mostly_in_its_shell": "p", "on_the_replaced_atom_when_undoped_percent": 4.1}, "impurity_bands_in_the_gap": [{"mean_eV": 1.42, "range_eV": [1.04, 1.56], "filled_percent": 100, "on_the_dopant_percent": 27, "on_its_neighbours_percent": 61, "can_hold_electrons": 2}], "dopant's_own_levels": [{"shell": "s", "lies": "in the gap", "mean_eV": 1.42, "range_eV": [1.11, 1.56], "filled_percent": 100, "on_the_dopant_percent": 27}, {"shell": "p", "lies": "in the conduction band", "mean_eV": 7.35, "range_eV": [6.36, 8.4], "filled_percent": 0, "on_the_dopant_percent": 31}], "energies_looked_at_eV": [-1.1, 8.2]}, "LAK, a meta-GGA made for gaps and bonding": {"k_mesh": "6×6×6, shifted off Γ", "spin": "It was run without spin.", "outcome": "It gives no free carriers.", "undoped_gap_eV": 3.246, "conduction_edge": {"note": "It isn't well defined, since the dopant spreads its weight over levels that lie well apart.", "split_between": [{"shift_eV": -2.373, "weight_percent": 35}, {"shift_eV": 0.73, "weight_percent": 60}]}, "valence_edge": {"shift_eV": -0.043, "weight_kept_percent": 79, "on_the_dopant_percent": 0.4}, "gap_between_the_cell's_filled_and_empty_bands_at_the_k_points_run_eV": 2.523, "conduction_band_at_the_level_that_one_electron_for_each_dopant_would_reach": {"slope_over_the_undoped_band's": 0.86, "with_only_the_seven_nearest_put_down_to_the_array": 0.82, "with_the_array's_own_slowing": 0.7, "weight_kept_percent": 68, "on_the_dopant_percent": 7.8, "mostly_in_its_shell": "p", "on_the_replaced_atom_when_undoped_percent": 4.0}, "impurity_bands_in_the_gap": [{"mean_eV": 1.35, "range_eV": [0.92, 1.5], "filled_percent": 100, "on_the_dopant_percent": 27, "on_its_neighbours_percent": 60, "can_hold_electrons": 2}], "dopant's_own_levels": [{"shell": "s", "lies": "in the gap", "mean_eV": 1.36, "range_eV": [1.13, 1.5], "filled_percent": 100, "on_the_dopant_percent": 28}, {"shell": "p", "lies": "in the conduction band", "mean_eV": 6.79, "range_eV": [6.06, 7.71], "filled_percent": 0, "on_the_dopant_percent": 30}], "energies_looked_at_eV": [-1.1, 7.5]}, "agreement": "The methods agree on the number of free carriers."}, "run_times": ["PBEsol relaxation of a doped cell in VASP, 24 runs (30 to 60 atoms): 43 to 536 s each on 8 vCPUs (AMD EPYC, Intel Xeon).", "r²SCAN relaxation of a doped cell in VASP, 10 runs (30 to 60 atoms): 689 to 2,515 s each on 32 vCPUs (AMD EPYC, Intel Xeon).", "r²SCAN relaxation of a doped cell in VASP, 3 runs (30 atoms): 1,075 to 2,745 s each on 16 vCPUs (AMD EPYC, Intel Xeon).", "r²SCAN bands of the doped cell in VASP (30 atoms): 638 s on 16 vCPUs (AMD EPYC).", "r²SCAN stress of the doped cell in VASP (30 atoms): 1,179 s on 16 vCPUs (Intel Xeon).", "r²SCAN stress of the undoped cell in VASP (30 atoms): 1,010 s on 16 vCPUs (AMD EPYC).", "r²SCAN bands of the undoped cell in VASP (30 atoms): 907 s on 16 vCPUs (AMD EPYC).", "TASK bands of the doped cell in VASP (30 atoms): 965 s on 16 vCPUs (Intel Xeon).", "TASK bands of the undoped cell in VASP (30 atoms): 1,101 s on 16 vCPUs (AMD EPYC).", "LAK bands of the doped cell in VASP (30 atoms): 662 s on 16 vCPUs (Intel Xeon).", "LAK bands of the undoped cell in VASP (30 atoms): 1,104 s on 16 vCPUs (AMD EPYC).", "HSE06 bands of the doped cell in VASP (30 atoms): 4,456 s on 32 vCPUs (AMD EPYC).", "HSE06 bands of the undoped cell in VASP (30 atoms): 2,550 s on 32 vCPUs (AMD EPYC)."]}